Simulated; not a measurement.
{"formula": "Hf3N4", "space_group": "I-43d", "property": "the elastic constants, and the bulk, shear and Young's moduli", "method": {"name": "small strains, starting from the crystal as relaxed in vdW-DF-cx", "program": "VASP 6.6.1", "run_in": "vdW-DF-cx", "as_run": ["VASP strained the relaxed crystal, in vdW-DF-cx."], "in_general": "The cell is strained slightly along each independent direction, its atoms are relaxed, and the elastic constants are read from the stresses, in the ground state's own method and magnetic order. The moduli are Hill's means for a dense polycrystal at 0 K. They say how a perfect crystal gives at first, and nothing of when it yields or breaks. Our DFT code, VASP or ABINIT gives the forces and stresses, and our own scripts fit the constants to them. Outside our DFT code they also relax the atoms, and they correct VASP's stress for its cutoff."}, "notes": ["VASP strained the relaxed crystal, in vdW-DF-cx."], "structure": {"cell": {"a": 6.662}, "sites": [["Hf", "12a", 0.375, 0, 0.25], ["N", "16c", 0.07, 0.07, 0.07]], "relaxed_in": "vdW-DF-cx", "starting_structure": "a measured one from the Crystallography Open Database"}, "values": {"bulk_modulus_in_GPa": 260, "shear_modulus_in_GPa": 152, "Young's_modulus_in_GPa": 382}, "notes_on_the_results": {"notes": ["Elastic constants in GPa (atoms relaxed under strains of about 1%): C₁₁ = 475, C₁₂ = 153, C₄₄ = 147.", "A polycrystal, by Hill's mean: bulk modulus 260 GPa, shear modulus 152 GPa, Young's modulus 382 GPa, Poisson's ratio 0.26."]}, "run_times": {"this_calculation": ["The learned potential PET-OMat, finite-difference Hessian to precondition DFT's relaxation, 3 runs (14 atoms): 7 to 11 s each on 4 vCPUs, summing to 29 s.", "VASP, vdW-DF-cx relaxation in a fixed cell for the elastic constants, 3 runs (14 atoms, 5×5×5 k-mesh): from 49 s (2 steps) to 4.6 min (3 steps) on 16 vCPUs (AMD EPYC), summing to 9.8 min.", "Together these used 2.6 vCPU-hours."]}}